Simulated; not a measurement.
{"formula": "Cs4Au2BiSb", "space_group": "Amm2", "property": "band gap", "method": {"name": "HSE06, without phonons or spin–orbit coupling, but for the values that name the coupling", "program": "dft", "known_error": "In our tests on 150 semiconductors to which it gave 1 to 4 eV, HSE06 missed the measured gap by 0.3 eV on average, and was up to about 1 eV too narrow in ionic ones."}, "notes": ["The change that spin–orbit coupling makes to the gap is from HSE06 made self-consistent with it.", "In our tests on 16 gaps under 4 eV, HSE06 with the coupling was 0.2 eV narrower than measured on average, and it can be 1 eV narrower in an ionic crystal.", "Coordinates of k are in the reciprocal axes of the conventional cell."], "values": {"band_gap_eV": 1.65, "gap_type": "indirect", "valence_top_at": "Γ", "conduction_bottom_at": "zone-boundary point k = (0, 0.5, 0.5)", "least_direct_gap_eV": 1.74, "least_direct_gap_at": "Γ", "band_gap_with_spin_orbit_eV": 1.56, "least_direct_gap_with_spin_orbit_eV": 1.69}, "structure": {"cell": {"a": 7.164, "b": 11.641, "c": 7.971}, "sites": [["Cs", "4d", 0, 0.1655, 0], ["Cs", "4e", 0.5, 0.1679, 0.3644], ["Au", "4c", 0.2563, 0, 0.6883], ["Bi", "2a", 0, 0, 0.433], ["Sb", "2b", 0.5, 0, 0.9387]], "relaxed_in": "r²SCAN+rVV10", "starting_structure": "a calculated one from the Open Quantum Materials Database"}, "ground_state": {"method": "r²SCAN+rVV10", "program": "dft", "energy_above_hull_meV_per_atom": 0, "band_gap_eV": 1.25, "band_gap_with_spin_orbit_eV": 1.18, "magnetic_order": "none"}, "run_times": {"this_property": ["HSE06 single point with band energies, 2 runs (8 atoms): 19 s (3×3×3 k-mesh, bands at 2 k-points) and 36 s (48 k-points, bands at 6 k-points) on 16 vCPUs (Intel Xeon).", "HSE06+SOC single point with band energies (8 atoms, 3×3×3 k-mesh, bands at 2 k-points): 3.2 min on 16 vCPUs (Intel Xeon).", "Together these used 66 vCPU-minutes."]}}